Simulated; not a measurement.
{"formula": "Y3Al5O12", "space_group": "Ia-3d", "property": "surface energy and band edges", "of": {"face": "(1 1 0)", "terminations": ["half a plane of O, with O at 0.15 Å and YAlO at 0.35 Å beneath it as cut", "half a plane of O, with O at 0.52 Å and 2 Al at 0.69 Å beneath it as cut"]}, "method": {"name": "r²SCAN on a slab", "program": "dft"}, "notes": ["The cut leaves half of one plane on each side, and a face that ends in a whole plane can have very different values.", "The cut breaks 11.8 Al–O (1.77 to 1.92 Å) and 11.8 Y–O (2.31 to 2.44 Å) bonds per nm², for the two new faces together.", "The slab's two sides differ, so its energy and stress are their means, and any pair of numbers is in the order of the terminations.", "The slab is bare and stoichiometric. A learned potential (PET-OMat) chose its cut.", "The remaining notes are on the crystal's structure and ground state.", "The gap in r²SCAN is typically 20 to 30% too narrow, by our tests."], "caution": "Some of these results are doubtful; see the notes after them.", "values": {"mean_surface_energy_J_per_m2": null, "ionisation_energy_eV": null, "electron_affinity_eV": null}, "structure": {"cell": {"a": 12.01}, "sites": [["Y", "24c", 0.125, 0, 0.25], ["Al", "16a", 0, 0, 0], ["Al", "24d", 0.375, 0, 0.25], ["O", "96h", 0.0307, 0.0504, 0.6489]], "relaxed_in": "r²SCAN", "starting_structure": "a measured one from the Crystallography Open Database", "slab": {"atoms": 240, "thickness_A": 25.5, "surface_cell": {"a": 10.4, "b": 10.4, "gamma": 109.5}}}, "ground_state": {"method": "r²SCAN", "program": "dft", "energy_above_hull_meV_per_atom": 0, "magnetic_order": "none"}, "notes_on_the_results": {"notes": ["As cut, the slab has an electric field inside, from a polar cut or from charge that passes between its sides, and it wasn't relaxed. Another termination of this face needn't have one. Such a field tilts a slab's levels, and makes its energy depend on its thickness. So its figures are unreliable, and none is given as a value."], "on_the_method": {"known_error": "None applies, since it gives no value."}}, "run_times": {"this_property": ["The learned potential PET-OMat, first guess at the structure, which DFT may not use (80 atoms): 10 s on 4 vCPUs (AMD EPYC).", "The learned potential PET-OMat, screening and relaxations of candidate slabs, 4 runs: from 11 s (at most 128 atoms) to 9.6 min (at most 200 atoms, 2 faces) on 16 vCPUs, summing to 16 min.", "r²SCAN single point, 11 runs: from 50 s (160 atoms, 1 k-point, cell with vacuum) to 20 min (240 atoms, 4 k-points, cell with vacuum) on 16 vCPUs, summing to 73 min.", "r²SCAN single point, 2 runs (80 atoms): 26 s (16 k-points) and 42 s (12 k-points) on 4 vCPUs (AMD EPYC).", "r²SCAN single point, 3 runs (240 atoms, cell with vacuum): from 68 min to 3.1 h (both of those: 36 k-points) on 32 vCPUs, summing to 5.9 h.", "r²SCAN relaxation in a fixed cell, 4 runs (4 k-points, cell with vacuum): from 9.7 min (160 atoms, 8 steps) to 44 min (240 atoms, 8 steps) on 16 vCPUs (AMD EPYC), summing to 94 min.", "r²SCAN single point with band energies, 2 runs (240 atoms, 4 k-points, bands at 14 k-points, cell with vacuum): 31 to 46 min each on 16 vCPUs.", "r²SCAN single point with band energies (80 atoms, 2×2×2 k-mesh, bands at 1 k-point): 28 s on 4 vCPUs (AMD EPYC).", "HSE06 single point, 2 runs: 4.7 min (80 atoms, 2×2×2 k-mesh) and 6.6 min (160 atoms, 1 k-point, cell with vacuum) on 16 vCPUs (Intel Xeon).", "HSE06 single point (160 atoms, 4 k-points, cell with vacuum): 58 min on 32 vCPUs (Intel Xeon).", "Together these used 294 vCPU-hours.", "These runs were for 4 cuts of its faces together."]}}